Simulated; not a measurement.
{"formula": "MgTe", "space_group": "P6_3mc", "property": "thermal expansion", "method": {"name": "the quasi-harmonic approximation to first order (Grüneisen's relation), by finite displacements in r²SCAN+rVV10", "program": "The DFT code for the forces and stresses, with our own scripts for the phonons and their sums", "known_error": "In our test of r²SCAN on 31 insulators without moments, mostly simple and all bonded in three dimensions, the mean coefficient near 300 K was typically 9% from the measured one, and nine in ten were within 20%, while the seven whose axes were compared, all uniaxial, were typically 1 × 10⁻⁶/K off along an axis and 4 at worst, which a crystal that expands more may exceed."}, "notes": ["The phonons are frozen waves at 14 special wavevectors, in supercells of up to 24 atoms, with the crystal pulled and pushed by up to 0.8%.", "The modes and the stiffness are kept as at 0 K, so above 300 K a real crystal's coefficient usually rises further than these do.", "The full quasi-harmonic approximation, which lets the crystal soften as it swells and here, as a simplification, takes each frequency as a straight line in the strain, tends to overshoot in insulators.", "The listed modes are at the volume of 0 K, and their Grüneisen parameters are for pressure from all sides. A single mode's is less sure than a group's, above all at a low frequency.", "Left out are defects, melting and other changes of phase, and any anharmonicity beyond the modes' shift with strain.", "A mean coefficient is over the directions, and at one temperature unless a range is named. The bulk moduli are Reuss's bound. Those at 0 and 300 K are the static lattice's at those temperatures' volumes, so they have only the softening that comes from swelling. The modes are grouped by frequency, and their Grüneisen parameters are weighted by heat capacity. Those, the thermal pressures and any compliances are at the volume of 0 K with zero-point motion, and the mean coefficient is the thermal pressure over three times the modulus there.", "Wavevectors q are in the reciprocal axes of the conventional cell.", "The values leave out spin–orbit coupling.", "The remaining notes are on the crystal's structure and ground state.", "The gap in r²SCAN+rVV10 is typically 20 to 30% too narrow, by our tests.", "With spin–orbit coupling a gap in r²SCAN+rVV10 is usually too narrow, so it needn't be nearer the real one than the gap without."], "structure": {"cell": {"a": 4.56, "c": 7.424}, "sites": [["Mg", "2b", "1/3", "2/3", 0], ["Te", "2b", "1/3", "2/3", 0.3762]], "relaxed_in": "r²SCAN+rVV10", "starting_structure": "a measured one from the Crystallography Open Database"}, "values": {"mean_linear_expansion_at_300_K_1e-6_per_K": 4.9, "expansion_by_axis_at_300_K_1e-6_per_K": {"a": 5.8, "b": 5.8, "c": 3.3}, "thermal_pressure_by_axis_at_300_K_MPa_per_K": {"a": 0.59, "b": 0.59, "c": 0.51}, "compliances_at_0_K_per_TPa": {"S11 + S12": 15.2, "S13": -6.4, "S33": 21.5}, "mean_linear_expansion_by_temperature_1e-6_per_K": {"100 K": 0.7, "200 K": 4.0, "300 K": 4.9, "400 K": 5.3, "500 K": 5.5, "700 K": 5.7, "1000 K": 5.8, "1300 K": 5.8}, "mean_linear_expansion_from_300_to_1000_K_1e-6_per_K": 5.6, "fully_quasi_harmonic_expansion_at_300_K_1e-6_per_K": 5.1, "mean_gruneisen_parameter_at_300_K": 0.49, "mean_frequency_by_half_of_the_modes_cm-1": {"lower": 71, "upper": 247}, "gruneisen_parameter_by_half_of_the_modes": {"lower": -0.5, "upper": 1.6}, "part_of_mean_expansion_by_half_of_the_modes_1e-6_per_K": {"lower": -2.6, "upper": 7.5}, "thermal_pressure_at_300_K_MPa_per_K": 0.56, "zero_point_swelling_percent_of_volume": 0.43, "volume_at_300_K_Å3_per_atom": 33.62, "density_at_300_K_g_per_cm3": 3.75, "static_bulk_modulus_GPa": 39, "bulk_modulus_at_0_K_GPa": 38, "bulk_modulus_at_300_K_GPa": 38, "heat_capacity_at_constant_pressure_at_300_K_J_per_K_mol_atoms": 23.5, "specific_heat_at_300_K_J_per_g_K": 0.309, "calculated_wavevectors": [{"at": "q = (0, 0, 1/6)", "percent_of_zone": 1.9, "modes_as_cm-1_and_gruneisen_parameter": [[13, -1.1], [13, -1.1], [30, 1.1], [39, -2.0], [39, -2.0], [115, 0.8], [237, 1.69], [237, 1.69], [241, 1.53], [241, 1.53], [269, 1.2], [287, 1.05]]}, {"at": "A", "percent_of_zone": 0.9, "modes_as_cm-1_and_gruneisen_parameter": [[32, -1.5], [32, -1.5], [32, -1.5], [32, -1.5], [83, 1.0], [83, 1.0], [239, 1.61], [239, 1.61], [239, 1.61], [239, 1.61], [279, 1.1], [279, 1.1]]}, {"at": "q = (1/6, 0, 1/6)", "percent_of_zone": 11.1, "modes_as_cm-1_and_gruneisen_parameter": [[27, -1.2], [29, -1.0], [46, -1.7], [58, 0.9], [63, -0.4], [112, 0.8], [235, 1.75], [235, 1.67], [237, 1.72], [239, 1.58], [264, 1.18], [288, 1.05]]}, {"at": "q = (1/6, 0, 1/2)", "percent_of_zone": 5.6, "modes_as_cm-1_and_gruneisen_parameter": [[40, -1.3], [40, -1.3], [51, -0.5], [51, -0.5], [87, 1.0], [87, 1.0], [236, 1.7], [236, 1.7], [237, 1.67], [237, 1.67], [278, 1.09], [278, 1.09]]}, {"at": "q = (1/3, 0, 1/6)", "percent_of_zone": 11.1, "modes_as_cm-1_and_gruneisen_parameter": [[38, -1.8], [44, -1.2], [54, -1.9], [76, -0.8], [95, 0.9], [115, 1.1], [232, 1.83], [232, 1.87], [235, 1.75], [237, 1.67], [264, 1.15], [282, 1.09]]}, {"at": "q = (1/3, 0, 1/2)", "percent_of_zone": 5.6, "modes_as_cm-1_and_gruneisen_parameter": [[49, -1.6], [49, -1.6], [54, -1.2], [54, -1.2], [109, 1.0], [109, 1.0], [232, 1.8], [232, 1.8], [234, 1.77], [234, 1.77], [280, 1.08], [280, 1.08]]}, {"at": "q = (1/2, 0, 1/6)", "percent_of_zone": 5.6, "modes_as_cm-1_and_gruneisen_parameter": [[41, -2.1], [55, -2.2], [56, -0.9], [71, -1.1], [110, 0.9], [119, 1.1], [231, 1.92], [231, 1.95], [234, 1.73], [237, 1.71], [268, 1.1], [276, 1.15]]}, {"at": "L", "percent_of_zone": 2.8, "modes_as_cm-1_and_gruneisen_parameter": [[51, -1.9], [51, -1.9], [51, -1.9], [51, -1.9], [120, 1.0], [120, 1.0], [231, 1.84], [231, 1.84], [233, 1.82], [233, 1.82], [281, 1.08], [281, 1.08]]}, {"at": "q = (1/6, 1/6, 1/6)", "percent_of_zone": 11.1, "modes_as_cm-1_and_gruneisen_parameter": [[39, -1.3], [46, -0.7], [59, -1.2], [73, -0.8], [84, 1.0], [112, 1.1], [232, 1.8], [233, 1.84], [235, 1.72], [240, 1.66], [260, 1.17], [281, 1.09]]}, {"at": "q = (1/6, 1/6, 1/2)", "percent_of_zone": 5.6, "modes_as_cm-1_and_gruneisen_parameter": [[53, -1.0], [53, -1.0], [55, -1.0], [55, -1.0], [100, 1.1], [100, 1.1], [232, 1.78], [232, 1.78], [237, 1.73], [237, 1.73], [277, 1.09], [277, 1.09]]}, {"at": "q = (1/3, 1/6, 1/6)", "percent_of_zone": 22.2, "modes_as_cm-1_and_gruneisen_parameter": [[52, -1.1], [58, -0.9], [67, -1.2], [73, -1.0], [105, 1.0], [116, 1.1], [231, 1.89], [232, 1.85], [233, 1.83], [240, 1.69], [260, 1.16], [270, 1.15]]}, {"at": "q = (1/3, 1/6, 1/2)", "percent_of_zone": 11.1, "modes_as_cm-1_and_gruneisen_parameter": [[48, -2.0], [48, -2.0], [66, -0.9], [66, -0.9], [116, 1.0], [116, 1.0], [231, 1.83], [231, 1.83], [236, 1.81], [236, 1.81], [274, 1.11], [274, 1.11]]}, {"at": "q = (1/3, 1/3, 1/6)", "percent_of_zone": 3.7, "modes_as_cm-1_and_gruneisen_parameter": [[63, -1.1], [63, -1.1], [70, -0.7], [81, -1.0], [112, 1.1], [112, 1.1], [231, 1.83], [231, 1.83], [234, 1.96], [243, 1.71], [258, 1.19], [258, 1.19]]}, {"at": "H", "percent_of_zone": 1.9, "modes_as_cm-1_and_gruneisen_parameter": [[46, -2.5], [46, -2.5], [77, -0.8], [77, -0.8], [117, 1.1], [117, 1.1], [230, 1.83], [230, 1.83], [238, 1.84], [238, 1.84], [267, 1.14], [267, 1.14]]}]}, "measured": ["Measured: density 3.86 g/cm³ (wurtzite, calculated density).", "Measured: density 3.85 g/cm³ (wurtzite).", "Measured: volume 32.42 Å³/atom (diffraction).", "Measured: volume 33.00 Å³/atom (diffraction)."], "ground_state": {"method": "r²SCAN+rVV10", "program": "dft", "energy_above_hull_meV_per_atom": 0, "magnetic_order": "none"}, "notes_on_the_results": {"notes": ["As a check, a set that samples the zone more coarsely (8 special wavevectors, in supercells of up to 24 atoms) gives a mean coefficient of 5.1 × 10⁻⁶/K and a mean Grüneisen parameter of 0.51. Along an axis the two sets' coefficients differ by up to 0.2 × 10⁻⁶/K. Both sets were chosen by the learned potentials PET-OMAD and PET-MAD, which give 3.4 and 4.8 × 10⁻⁶/K for the mean coefficient, on structures that the potentials relaxed and DFT didn't.", "In the coarser set of wavevectors, the Grüneisen parameters of the groups of modes differ by up to 0.04, and their mean frequencies by up to 1%.", "Modes with a negative Grüneisen parameter, which stiffen as the crystal swells, take 4.4 × 10⁻⁶/K from the mean coefficient, which is 47% of what the rest adds. In the coarser set that share is 45%. They lie at 52 cm⁻¹ on average, with 84% of their kinetic energy on Te.", "In DFT the crystal has no imaginary mode at the wavevectors that were calculated for these numbers, near the volume that zero-point motion gives it. It is stable throughout the zone in the learned potentials PET-OMAD, PET-MAD and PET-OMat, on structures that the potentials relaxed and DFT didn't.", "A separate calculation of its harmonic spectrum, by frozen waves, found no imaginary mode at its own wavevectors."]}, "run_times": {"this_property": ["The learned potential PET-OMAD, relaxation, and quasi-harmonic phonons in supercells (4-atom unit cell): 73 s on 4 vCPUs (AMD EPYC).", "The learned potential PET-MAD, relaxation, and quasi-harmonic phonons in supercells (4-atom unit cell): 90 s on 4 vCPUs (AMD EPYC).", "The learned potential PET-OMat, relaxation, and quasi-harmonic phonons in supercells (4-atom unit cell): 67 s on 4 vCPUs (AMD EPYC).", "r²SCAN+rVV10 single point, 52 runs: from 6 s (4 atoms, 245 k-points) to 26 s (8 atoms, 60 k-points) on 4 vCPUs (AMD EPYC), summing to 15 min.", "r²SCAN+rVV10 single point, 292 runs (24 atoms): from 16 s (18 k-points) to 42 s (24 k-points) on 16 vCPUs (AMD EPYC), summing to 1.8 h.", "Together these used 30 vCPU-hours."]}}